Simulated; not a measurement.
{"formula": "TiCoNiSi", "space_group": "F-43m", "property": "magnetic ordering temperature, exchange couplings and magnons", "method": {"name": "r²SCAN linear response, with a classical Monte Carlo", "program": "The DFT code and UppASD 6.0.2"}, "notes": ["The spins are turned slightly, with all the electrons free to relax, and the energy is mapped on E = −Σ J e·e over pairs of unit vectors, so a positive J favours parallel spins.", "The Curie–Weiss temperature is much rougher than an ordering temperature, and can have the wrong sign where couplings compete.", "A coupling's neighbours are the number of such pairs that an atom of its first site has, on average.", "The remaining notes are on the crystal's structure and ground state.", "r²SCAN puts the magnetic metals Cr, Fe and Co too low in energy beside many of their compounds, so one that has been made can seem unstable, most of all where that element is among its competing phases.", "r²SCAN can give a metal moments that are too large, or that the real one lacks, and can choose the wrong order."], "caution": "Some of these results are doubtful; see the notes after them.", "values": {"neel_temperature_K": 134, "mean_field_temperature_K": 163, "curie_weiss_temperature_K": 51, "model_keeps_the_order": true, "magnon_bandwidth_meV": 93, "fastest_magnon_speed_km_per_s": 36, "mean_spins_with_what_they_induce_μB": {"Co": 1.63}, "chief_couplings": [{"pair": "Co–Co", "distance_Å": 4.06, "neighbours": 6, "spins": "parallel", "J_meV": 2.28}, {"pair": "Co–Co", "distance_Å": 4.06, "neighbours": 6, "spins": "opposed", "J_meV": -0.52}, {"pair": "Co–Co", "distance_Å": 5.74, "neighbours": 6, "spins": "opposed", "J_meV": -5.2}, {"pair": "Co–Co", "distance_Å": 7.03, "neighbours": 12, "spins": "parallel", "J_meV": 0.87}, {"pair": "Co–Co", "distance_Å": 7.03, "neighbours": 12, "spins": "opposed", "J_meV": 0.35}, {"pair": "Co–Co", "distance_Å": 8.12, "neighbours": 12, "spins": "parallel", "J_meV": 0.61}, {"pair": "Co–Co", "distance_Å": 9.08, "neighbours": 12, "spins": "parallel", "J_meV": 0.37}, {"pair": "Co–Co", "distance_Å": 9.08, "neighbours": 12, "spins": "opposed", "J_meV": 0.15}, {"pair": "Co–Co", "distance_Å": 10.74, "neighbours": 12, "spins": "parallel", "J_meV": 0.15}, {"pair": "Co–Co", "distance_Å": 10.74, "neighbours": 12, "spins": "opposed", "J_meV": 0.11}, {"pair": "Co–Co", "distance_Å": 10.74, "neighbours": 24, "spins": "half opposed", "J_meV": 0.04}, {"pair": "Co–Co", "distance_Å": 11.48, "neighbours": 6, "spins": "parallel", "J_meV": 0.34}]}, "structure": {"cell": {"a": 5.741}, "sites": [["Ti", "4a", 0, 0, 0], ["Co", "4c", 0.25, 0.25, 0.25], ["Ni", "4d", 0.75, 0.75, 0.75], ["Si", "4b", 0.5, 0.5, 0.5]], "relaxed_in": "r²SCAN", "starting_structure": "a calculated one from the Open Quantum Materials Database"}, "ground_state": {"method": "r²SCAN", "program": "dft", "energy_above_hull_meV_per_atom": 116, "magnetic_order": "antiferromagnetic"}, "notes_on_the_results": {"notes": ["With all its spins parallel, the crystal lies 52 meV per spin above this order in r²SCAN, which is far more than in the model. So its spins don't follow the model, and none of these values can be relied on.", "In this calculation it is a metal. The moment on Ni (0.25 μB) counts as induced, and not as a spin. Induced moments are by Hirshfeld's partitioning.", "All of one atom's couplings add up to: Co +71.2 meV. In such a sum each counts as positive where it favours this order. The model fades them out between 12 and 24 Å, and each sum is of the faded ones, though the chief couplings are given whole. Pairs that the crystal's symmetry relates have different couplings in this order, which no Heisenberg model on a rigid lattice would give. One cause may be that the order strains the cell, so that the pairs' lengths differ from those listed by up to 0.06 Å. The couplings are therefore averaged for all but the magnons, and then add up to: Co +42.2 meV. In the model, parallel spins lie 15 meV per spin above this order, with the structure held.", "In the model this order is stable against every small turn, so no spiral, canting or other order lies lower.", "Couplings that oppose this order cancel 31% of those that favour it. The Monte Carlo's figure is sensitive to errors in that share.", "The magnons are from linear spin-wave theory without anisotropy. The higher magnons would be broadened by the electrons' spin flips.", "The response is on a k-mesh of 864 points, with a smearing of 0.1 eV.", "A metal's distant couplings converge slowly. In our test on 142 metals of up to 16 atoms, by the force theorem, a k-mesh 1.5 times as fine, with the couplings faded out by 36 Å, changed the mean-field temperature by a median 1%. It changed those stiffnesses and magnon speeds that we would give as values by a median 3%, and one in ten by over 14%, and it reversed the order's stability against small turns in 9 of the metals.", "The remaining notes are on the crystal's structure and ground state.", "In its magnetic order, a distortion strains the crystal by up to 0.7% and shifts atoms by up to 0.04 Å, which is averaged out in the structure that is given."]}, "run_times": {"this_property": ["r²SCAN single point (8 atoms, 196 k-points, spin-polarised, light settings): 15 s on 4 vCPUs (Intel Xeon).", "r²SCAN single point with exchange couplings (8 atoms, 864 k-points, spin-polarised): 10 min on 8 vCPUs (Intel Xeon).", "UppASD, classical Heisenberg Monte Carlo temperature scan with the model's ground state and spin waves (2 spins and 1,216 couplings per cell, supercells of some thousands of spins): 6.8 min on 2 vCPUs (Intel Xeon).", "Together these used 97 vCPU-minutes."]}}